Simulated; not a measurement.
{"formula": "AlN", "space_group": "Fm-3m", "property": "orbital make-up of the electronic states", "method": {"name": "r²SCAN, with Löwdin's projections of the states", "program": "our DFT code", "known_error": "In our tests on 61 crystals, our DFT code and VASP agreed within 0.05 eV on a centre and 1 point on a share nine times in ten, but another choice of orbitals often changes a share by 10 to 60% of itself, and typically moves a centre by 0.1 eV, or by 0.3 for an early metal's d and 0.7 for a metal's p."}, "notes": ["Our DFT code projects the states on free atoms' orbitals, made orthogonal by Löwdin's method, and our own script averages over energy, so counts and shares are approximate.", "A shell's centre is the mean energy of the middle 80% of its filled states, over all its element's atoms, and its marks are the means around their 10% and 90% points. Its count includes its share of the bonds, so a formally empty shell has one too.", "What a shell has below the lowest energy that is counted, as in the 2s bands of N, O and F, is left out, so its count can be short.", "Energies are from the valence-band top, and states are counted down to −12 eV. A shell may have gaps between its marks, so its centre is a mean and needn't be a level. Weight in a distant band can pull a mark far out, and the centre too.", "The shares of the highest filled and the lowest empty state are means over any states that are degenerate with them. Those within 0.3 eV can differ, since a flatter band nearby can outweigh that state.", "The remaining notes are on the crystal's structure and ground state.", "A real form can lie above another if it is made at high pressure or temperature. DFT can also misrank two forms, as r²SCAN puts rutile above anatase, and hcp Co above bcc.", "The gap in r²SCAN is typically 20 to 30% too narrow, by our tests."], "caution": "Some of these results are doubtful; see the notes after them.", "structure": {"cell": {"a": 4.038}, "sites": [["Al", "4a", 0, 0, 0], ["N", "4b", 0.5, 0.5, 0.5]], "relaxed_in": "r²SCAN", "starting_structure": "a calculated one from the Materials Project"}, "values": {"filled_shells": {"Al 3p": {"electrons_per_atom": 0.8, "centre_eV": -4.49, "lower_mark_eV": -7.0, "upper_mark_eV": -1.8}, "N 2p": {"electrons_per_atom": 4.6, "centre_eV": -3.32, "lower_mark_eV": -6.9, "upper_mark_eV": -1.0}}, "shares_within_0.3_eV_of_the_valence_band_top_percent": {"N 2p": 95, "Al 3p": 4, "the rest": 2}, "shares_within_0.3_eV_of_the_conduction_band_bottom_percent": {"Al 3p": 2, "N 2p": 1, "the rest": 97}, "shares_of_the_highest_filled_state_percent": {"N 2p": 95, "Al 3p": 5, "the rest": 1}, "shares_of_the_lowest_empty_state_percent": {"the rest": 100}}, "ground_state": {"method": "r²SCAN", "program": "our DFT code", "energy_above_hull_meV_per_atom": 169, "magnetic_order": "none"}, "notes_on_the_results": {"notes": ["The rest of the states lies in shells that aren't named, such as most elements' outer s, or in no orbital, as between the atoms. At the conduction-band bottom it is so large that the named shells are a poor description.", "The remaining notes are on the crystal's structure and ground state.", "The crystal lies 169 meV per atom above another structure of this formula, a measured one (COD 9008860) in space group P6_3mc."]}, "run_times": {"this_property": ["Our DFT code, r²SCAN single point with density of states (2 atoms, 11×11×11 k-mesh, 24×24×24 k-mesh for the density of states): 3 s on 4 vCPUs (AMD EPYC)."]}}